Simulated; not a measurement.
{"formula": "ZnCr2Se4", "space_group": "Fd-3m", "property": "relaxed structure and ground state", "method": {"name": "r²SCAN0", "program": "dft", "in_general": "The crystal is relaxed with density functional theory in a plane-wave PAW code, using r²SCAN0, a hybrid of r²SCAN with a quarter of exact exchange, with spin. DFT starts from a learned potential's guess (PET-MAD or PET-OMat) where that lies near the starting structure, and from the starting structure too where the guess goes far. A few collinear magnetic orders are tried wherever a moment survives, and the relaxation keeps the starting symmetry unless such an order lowers it. All this is at 0 K, for perfectly ordered crystals, without zero-point energy, spin–orbit coupling, a Hubbard U or long-range dispersion forces. Here r²SCAN relaxes each crystal first and searches its magnetic orders. r²SCAN0 then relaxes it again on a coarser k-mesh, and its energy is corrected to the usual mesh by the change that r²SCAN shows between the two. In HSE06, where we tested it, that leaves an error of about 2 meV per atom in an insulator, and up to 20 in a metal. Where both functionals give a crystal no moments and a gap of over 0.15 eV, and r²SCAN shows that the coarser mesh displaces its structure, that is corrected in the same way."}, "caution": "Some of these results are doubtful; see the notes after them.", "structure": {"origin_choice": 2, "cell": {"a": 10.526}, "sites": [["Zn", "8a", 0.125, 0.125, 0.125], ["Cr", "16d", 0.5, 0.5, 0.5], ["Se", "32e", 0.2594, 0.2594, 0.2594]], "relaxed_in": "r²SCAN0", "starting_structure": "a calculated one from the Materials Project", "before_relaxation": {"space_group": "Fd-3m", "origin_choice": 2, "cell": {"a": 10.542}, "sites": [["Zn", "8a", 0.125, 0.125, 0.125], ["Cr", "16d", 0.5, 0.5, 0.5], ["Se", "32e", 0.2596, 0.2596, 0.2596]]}}, "values": {"volume_Å3_per_atom": 20.82, "density_g_per_cm3": 5.53, "formation_energy_eV_per_atom": -1.022, "band_gap_eV": 2.18, "least_direct_gap_eV": 2.4, "magnetic_order": "ferromagnetic", "net_spin_moment_μB_per_formula_unit": 6.0, "largest_atomic_spin_moment_μB": 3.02}, "notes_on_the_results": {"notes": ["Relaxed ZnCr₂Se₄: space group Fd-3m, 14 atoms in the primitive cell, 20.82 Å³ per atom, 5.53 g/cm³", "Neighbours: Zn has 4 Se at 2.45 Å [ZnSe₄ tetrahedron]. Cr has 6 Se at 2.54 Å [CrSe₆ octahedron, angles 85 to 95°]. Se has 1 Zn at 2.45 Å and 3 Cr at 2.54 Å. The shortest Cr–Cr distance is 3.72 Å.", "Formation energy: −1.022 eV per atom, from hcp Zn (space group P6_3/mmc), antiferromagnetic bcc Cr (space group Im-3m) and trigonal Se (space group P3_121).", "Magnetism: ferromagnetic, with a net moment of 6.00 μB per formula unit (μ₀M = 0.480 T). The moments within atomic spheres, whose radii are about 0.4 of each atom's shortest bond and so grow with it, are Cr 3.02, Se −0.11 μB. r²SCAN searched the magnetic orders from six collinear starts, and its best with opposed spins was then relaxed in r²SCAN0 too. In r²SCAN0 that lies 10.8 meV per Cr above parallel spins. In r²SCAN itself, the best order with opposed spins lies 9.0 meV per Cr above parallel spins.", "r²SCAN had relaxed the crystal to 20.88 Å³ per atom.", "In our tests HSE06 gave gaps of over 1 eV to several magnetic chalcogenides of V to Ni that may really be metals. So this one's gap may be false too, and its energy and structure are less sure than usual.", "Band gap (r²SCAN0): 2.18 eV, from the top of the valence bands at Γ in the majority spin to the bottom of the conduction bands at Γ in the other. The least direct gap within one spin is 2.40 eV, at Γ. On this structure r²SCAN's gap is 0.67 eV, and its least direct gap within one spin is 0.76 eV."], "on_the_method": {"caveats": ["In our tests HSE06 gave gaps of over 1 eV to several magnetic chalcogenides of V to Ni that may really be metals. So this one's gap may be false too, and its energy and structure are less sure than usual."]}}, "run_times": {"this_calculation": ["r²SCAN single point, 11 runs: from 6 s (14 atoms, 4×4×4 k-mesh, light settings) to 33 s (28 atoms, 32 k-points, spin-polarised, light settings) on 4 vCPUs, summing to 3.3 min.", "r²SCAN single point, 3 runs (28 atoms, spin-polarised): from 11 s (32 k-points, light settings) to 40 s (64 k-points) on 16 vCPUs, summing to 67 s.", "r²SCAN relaxation, 2 runs (spin-polarised): 8 s (14 atoms, 4×4×4 k-mesh, 5 steps) and 14 s (28 atoms, 25 k-points, 4 steps) on 16 vCPUs (AMD EPYC).", "r²SCAN0 single point, 2 runs (14 atoms, spin-polarised): 30 s (3×3×3 k-mesh) and 59 s (32 k-points) on 16 vCPUs (Intel Xeon).", "r²SCAN0 single point (28 atoms, 16 k-points, spin-polarised): 85 s on 32 vCPUs (Intel Xeon).", "PBEsol+U single point, 12 runs (spin-polarised): from 7 s (14 atoms, 2×2×2 k-mesh) to 19 s (28 atoms, 4 k-points) on 4 vCPUs, summing to 2.3 min.", "PBEsol+U search for the lowest filling of the orbitals, 2 runs (spin-polarised, light settings): 6 s (14 atoms, 2×2×2 k-mesh) and 15 s (28 atoms, 4 k-points) on 4 vCPUs.", "r²SCAN0 single point (14 atoms, 32 k-points, spin-polarised): 2.3 min on 16 vCPUs (AMD EPYC).", "r²SCAN0 single point (28 atoms, 16 k-points, spin-polarised): 5.3 min on 32 vCPUs (AMD EPYC).", "r²SCAN0 relaxation (14 atoms, 32 k-points, spin-polarised, 5 steps): 1.9 min on 16 vCPUs (AMD EPYC).", "r²SCAN0 relaxation (28 atoms, 16 k-points, spin-polarised, 4 steps): 2.0 min on 32 vCPUs (AMD EPYC).", "r²SCAN single point with band energies (14 atoms, 5×5×5 k-mesh, bands at 33 k-points, spin-polarised): 17 s on 16 vCPUs (AMD EPYC).", "r²SCAN single point with band energies (14 atoms, 5×5×5 k-mesh, bands at 2 k-points, spin-polarised): 13 s on 4 vCPUs (Intel Xeon).", "r²SCAN0 single point with band energies (14 atoms, 3×3×3 k-mesh, bands at 4 k-points, spin-polarised): 69 s on 16 vCPUs (Intel Xeon).", "Together these used 7.3 vCPU-hours."]}}